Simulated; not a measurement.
{"formula": "CdO", "space_group": "P3m1", "property": "lattice thermal conductivity", "of": {"temperature_K": 300}, "method": {"name": "the phonons' Boltzmann equation with three-phonon, four-phonon and isotope scattering, and wave-like tunnelling between branches, on forces from r²SCAN", "program": "The DFT code, phono3py 4.13 and FourPhonon 1.3, with our own scripts for the force constants", "known_error": "In our test of r²SCAN near 300 K on 44 crystals that are bonded in three dimensions, it lay typically 13% above single crystals' measured values and 50% above polycrystals', and one in ten was off by a factor of 2."}, "notes": ["The conductivity is a mean over directions, for the perfect lattice as it is at 0 K, whether or not that survives to this temperature.", "The force constants were fitted to the forces in 118 randomly displaced supercells, without the long-range forces of Born charges, for which the crystal's gap in r²SCAN is too narrow.", "The strongest bonds set the cubic forces' share, which says little of a loosely held atom.", "The carriers' medians are weighted by the heat that each mode carries, and that of the free path needn't be the product of the other two. These medians follow whichever modes still carry the heat, so more scattering can raise them.", "Branches are counted from the lowest at each wavevector.", "The phonons' mesh has 675 wavevectors, and a listed mode's share of the heat is that of all its equivalent wavevectors together. The modes nearest Γ also stand for the longer waves that the mesh misses, so their shares, and those of the lowest frequencies, depend on the mesh. The four-phonon rates are sampled at random, so the lifetime and share of a mode that is scattered mostly that way can be far off.", "Tunnelling between branches is in the conductivity, and is left out of the shares of the heat and of the medians.", "An element's sites are numbered in the order in which the structure lists them.", "Wavevectors q are in the reciprocal axes of the conventional cell.", "The remaining notes are on the crystal's structure and ground state.", "The gap of an oxide of Zn, Cd, In or tetravalent Sn in r²SCAN is often half the real one."], "structure": {"cell": {"a": 3.618, "c": 17.248}, "sites": [["Cd", "1a", 0, 0, 0], ["Cd", "1a", 0, 0, 0.3329], ["Cd", "1a", 0, 0, 0.6662], ["Cd", "1b", "1/3", "2/3", 0.1667], ["Cd", "1b", "1/3", "2/3", 0.4991], ["Cd", "1c", "2/3", "1/3", 0.8329], ["O", "1a", 0, 0, 0.2051], ["O", "1a", 0, 0, 0.5379], ["O", "1a", 0, 0, 0.8716], ["O", "1b", "1/3", "2/3", 0.0389], ["O", "1b", "1/3", "2/3", 0.3713], ["O", "1c", "2/3", "1/3", 0.7051]], "relaxed_in": "r²SCAN", "starting_structure": "a calculated one from the Alexandria database"}, "values": {"conductivity_W_per_m_K": 9.1, "conductivity_by_axis_W_per_m_K": {"a": 9.5, "b": 9.5, "c": 8.1}, "isotopically_pure_conductivity_W_per_m_K": 9.4, "conductivity_in_100_nm_grains_W_per_m_K": 6.6, "conductivity_by_axis_within_one_100_nm_grain_W_per_m_K": {"a": 7.2, "b": 7.2, "c": 5.6}, "frequency_below_which_heat_is_carried_in_100_nm_grains_cm-1": {"50%": 66, "90%": 155}, "percent_of_heat_by_the_lowest_three_branches_in_100_nm_grains": 19, "lattice_thermal_diffusivity_mm2_per_s": 4.2, "isochoric_heat_capacity_MJ_per_m3_K": 2.17, "heat_carriers": {"median_free_path_nm": 24, "median_speed_km_per_s": 1.6, "median_lifetime_ps": 14, "percent_of_heat_capacity_that_carries_half_the_heat": 5.6}, "frequency_below_which_heat_is_carried_cm-1": {"50%": 61, "90%": 139}, "percent_of_heat_by_frequency_cm-1": {"0 to 20": 6, "20 to 40": 21, "40 to 60": 22, "60 to 80": 25, "80 to 100": 11, "100 to 120": 3, "120 to 140": 3, "140 to 160": 3, "160 to 180": 3, "over 180": 3}, "percent_of_heat_by_branch": {"1": 6, "2": 9, "3": 6, "4": 9, "5": 12, "6": 8, "7 to 36": 50}, "modes_that_carry_the_most_heat": [{"branch": 5, "at": "q = (1/15, 0, 0)", "equivalent_wavevectors": 6, "frequency_cm-1": 32, "speed_km_per_s": 4.0, "lifetime_ps": 62, "percent_of_heat": 4.0}, {"branch": 5, "at": "q = (0, 0, 1/3)", "equivalent_wavevectors": 2, "frequency_cm-1": 29, "speed_km_per_s": 4.6, "lifetime_ps": 110, "percent_of_heat": 3.2}, {"branch": 11, "at": "q = (1/15, 1/15, 1/3)", "equivalent_wavevectors": 12, "frequency_cm-1": 63, "speed_km_per_s": 3.8, "lifetime_ps": 20, "percent_of_heat": 1.7}, {"branch": 6, "at": "q = (0, 1/15, 1/3)", "equivalent_wavevectors": 6, "frequency_cm-1": 42, "speed_km_per_s": 3.6, "lifetime_ps": 33, "percent_of_heat": 1.6}, {"branch": 6, "at": "q = (1/15, 0, 1/3)", "equivalent_wavevectors": 6, "frequency_cm-1": 42, "speed_km_per_s": 3.5, "lifetime_ps": 28, "percent_of_heat": 1.2}, {"branch": 2, "at": "q = (1/15, 0, 1/3)", "equivalent_wavevectors": 6, "frequency_cm-1": 16, "speed_km_per_s": 1.9, "lifetime_ps": 67, "percent_of_heat": 0.9}, {"branch": 9, "at": "q = (1/15, 1/15, 0)", "equivalent_wavevectors": 6, "frequency_cm-1": 56, "speed_km_per_s": 3.4, "lifetime_ps": 23, "percent_of_heat": 0.8}, {"branch": 14, "at": "q = (1/15, 1/15, 1/3)", "equivalent_wavevectors": 12, "frequency_cm-1": 77, "speed_km_per_s": 3.9, "lifetime_ps": 11, "percent_of_heat": 0.8}], "heat_capacity_weighted_anharmonic_linewidth_percent_of_frequency": 1.2, "cubic_forces_at_classical_thermal_displacements_percent_of_harmonic": 26, "four_phonon_percent_of_heat_carrying_phonons_scattering": 18, "tunnelling_percent_of_conductivity": 4}, "ground_state": {"method": "r²SCAN", "program": "dft", "energy_above_hull_meV_per_atom": 84, "magnetic_order": "none"}, "notes_on_the_results": {"notes": ["The conductivity would be 25% higher without four-phonon scattering, and 7% lower in the relaxation-time approximation.", "Our own correction for the longest sound waves, which phono3py's mesh samples poorly, gives 6% of the conductivity.", "The grains' walls are taken to scatter every phonon. The conductivity in grains includes 0.36 W/(m K) of tunnelling, which was calculated again with the walls' scattering added to the modes' widths. The values by axis within one grain include tunnelling.", "Tunnelling isn't calculated again for the mean values without four-phonon scattering and with one isotope of each element, but is held at 0.36 W/(m K).", "By the fitted force constants, the lowest optical mode at Γ is 28 cm⁻¹, moving the atoms mostly perpendicular to c, with 88% of its kinetic energy on Cd (25% on Cd6 and 23% on Cd3) and 12% on O; and the lowest mode of the waves that double the cell, at A, is 14 cm⁻¹, moving the atoms mostly perpendicular to c, with 88% of its kinetic energy on Cd (28% on Cd1 and 22% on Cd6) and 12% on O. Under 40 cm⁻¹ the fit can be off by tens of cm⁻¹, and can hide a weak instability. A mode can be low because its atoms are heavy, so these shares needn't show which atom is held most loosely.", "A separate calculation of its harmonic spectrum, by frozen waves, found no imaginary mode at its own wavevectors.", "The remaining notes are on the crystal's structure and ground state.", "The crystal lies 84 meV per atom above another structure of this formula, a measured one (COD 9006671) in space group Fm-3m."]}, "run_times": {"this_property": ["Drawing of randomly displaced supercells: 2 s on 4 vCPUs (AMD EPYC).", "r²SCAN single point, 122 runs: from 11 s (36 atoms, 32 k-points) to 85 s (60 atoms, 24 k-points) on 16 vCPUs, summing to 60 min.", "phono3py and FourPhonon, phonon Boltzmann transport with three-phonon scattering and randomly sampled four-phonon processes, after a fit of force constants to given forces (12 atoms, 675 three-phonon q-points): 3.9 min on 16 vCPUs (Intel Xeon).", "Together these used 17 vCPU-hours."]}}